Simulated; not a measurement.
{"formula": "C5H4AgN2O6Re", "space_group": "P2_1/c", "property": "refractive index and optical absorption", "method": {"name": "r²SCAN+rVV10 by independent particles, moved to HSE06's gap, without excitons, local fields, phonons or spin–orbit coupling", "program": "dft", "known_error": "In our tests on 54 crystals with direct gaps over 1.2 eV, it missed the refractive index measured below the gap by 3% on average, while Abbe numbers were about a quarter too high, and absorption near the edge was often only half the measured."}, "notes": ["Local fields would lower the index and the absorption most for light polarised perpendicular to its layers. In our tests on four layered semiconductors, that index less the one within the layers was 0.2 to 0.6 too high, so a large birefringence may be half the real one, and a small one many times too small or of the wrong sign. If p, d or f levels of Re form a band edge, spin–orbit coupling mixes them, which can brighten a weak or forbidden transition, though not one that parity forbids.", "The onsets share the error of HSE06's gap. In our tests on 25 oxides of early transition metals to which it gave 2 to 4 eV, HSE06 missed the measured gap, mostly an edge of absorption, by 0.4 eV on average, and was usually too wide.", "Coordinates of k are in the reciprocal axes of the conventional cell.", "The remaining notes are on the crystal's structure and ground state.", "r²SCAN+rVV10 puts Cu's and Ag's filled d levels too high, so such a compound's gap is typically 0.6 to 1.1 eV too narrow, and can close."], "values": {"refractive_index_at_long_wavelengths": 1.84, "electronic_permittivity": 3.4, "refractive_index_at_589_nm": 1.9, "refractive_index_at_589_nm_by_polarisation": {"along b": 1.81, "perpendicular to the bc plane": 1.9, "along c": 1.99}, "birefringence_at_long_wavelengths": 0.159, "birefringence_at_589_nm": 0.177, "abbe_number": 19, "onset_of_direct_absorption_at_1_per_μm_eV": 2.99, "onset_above_band_gap_eV": 0.17, "onset_of_direct_absorption_at_10_per_μm_eV": 4.15, "direct_absorption_at_589_nm_per_μm": 0, "efficiency_of_an_ideal_solar_cell_0.5_μm_thick_by_direct_absorption_percent": 3.2}, "structure": {"cell": {"a": 5.795, "b": 11.776, "c": 14.517, "beta": 110.69}, "sites": [["Ag", "4e", 0.1725, 0.2432, 0.2018], ["Re", "4e", 0.3307, 0.5468, 0.8027], ["C", "4e", 0.0247, 0.7037, 0.028], ["C", "4e", 0.0287, 0.7019, 0.1245], ["C", "4e", 0.3225, 0.1908, 0.9218], ["C", "4e", 0.3264, 0.1896, 0.0179], ["C", "4e", 0.4743, 0.6314, 0.4012], ["O", "4e", 0.0654, 0.0199, 0.2233], ["O", "4e", 0.2455, 0.6489, 0.8702], ["O", "4e", 0.3023, 0.5864, 0.4295], ["O", "4e", 0.4753, 0.6273, 0.3175], ["O", "4e", 0.483, 0.5508, 0.1172], ["O", "4e", 0.4875, 0.6144, 0.7369], ["N", "4e", 0.1441, 0.2448, 0.8505], ["N", "4e", 0.152, 0.242, 0.0429], ["H", "4e", 0.1658, 0.6609, 0.0082], ["H", "4e", 0.1732, 0.6575, 0.1817], ["H", "4e", 0.1675, 0.5553, 0.3702], ["H", "4e", 0.4619, 0.1479, 0.901]], "relaxed_in": "r²SCAN+rVV10", "starting_structure": "a measured one from the Crystallography Open Database"}, "ground_state": {"method": "r²SCAN+rVV10", "program": "dft", "energy_above_hull_meV_per_atom": 213, "magnetic_order": "none"}, "notes_on_the_results": {"notes": ["Every transition is moved up by 1.22 eV, which makes the least direct gap 2.82 eV, as in HSE06. That is also its band gap.", "The transition across r²SCAN+rVV10's least direct gap, at the zone-boundary point k = (0.5, 0, 0), is forbidden or nearly so: its Kane energy 2|p|²/m is under 0.01 eV. The first transition at that point whose mean Kane energy is 1 eV or more lies 2.27 eV higher.", "The polarisations' onsets lie close together: their spread, from where one reaches 1 per μm to where all do, is 0.08 eV.", "Up to 10 eV, the mean ε₂, smoothed by 0.1 eV, has 8 peaks, of which the lowest in energy and the most prominent are 0.25 at 3.1 eV, 4.2 at 5.3 eV, 3.4 at 6.5 eV and 2.6 at 9.3 eV.", "Sunlight (AM1.5G) offers 3.0 mA/cm² above the band gap of 2.82 eV, of which a film 500 nm thick on a mirror, with no reflection at its front, absorbs 1.4. With only the radiative loss of a perfect absorber with that gap, a film's efficiency would be 3.2%."]}, "run_times": {"this_property": ["HSE06 single point with band energies (76 atoms, 6 k-points, bands at 6 k-points): 2.5 min on 32 vCPUs (Intel Xeon).", "r²SCAN+rVV10 single point with independent-particle optics (76 atoms, 20 k-points, 435 bands, k·p interpolation between the k-points): 2.4 min on 16 vCPUs (Intel Xeon).", "r²SCAN+rVV10 single point with independent-particle optics (76 atoms, 20 k-points, 1 k-point for the optics, 123 empty bands): 69 s on 16 vCPUs (Intel Xeon).", "Together these used 2.3 vCPU-hours."]}}